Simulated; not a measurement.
{"film": "amorphous InGaZnO₄ (cooled at 270 K/ps)", "defect": "one added H", "method": "Plane-wave PAW DFT in VASP 6.6.1, with the potentials In_d, Ga_d_GW, Zn, O and H, at 450 eV, in a periodic amorphous cell of about 72 metal atoms, made self-consistent at the one k-point (¼, ¼, ¼). Each run begins with a rough one in PBEsol, which in a charged cell gives a BRMIX warning, as it starts from neutral atoms. Every run is a single point at a structure that r²SCAN relaxed in our DFT code, in a cell that a learned potential had quenched. A defect's structure is a minimum from a search about one site. It needn't be the lowest there, nor its charge the stable one. The cell has one defect for about 100 O, and a uniform background cancels any charge. Its O are matched to the perfect film's by the least movement, which also names any vacant site, and a distance from the defect is from the nearest of that site and its H. r²SCAN and LAK are meta-GGAs, and HSE06 is a screened hybrid. A shift is a core electron's binding energy, as XPS sees it, less its element's mean in the perfect cell. An initial-state shift has no hole, and is that of the depth of r²SCAN's 1s level, for the metals too. A shift with the hole comes from the cost in total energy of taking an electron from one atom's O 1s, In 3d, Ga 2p or Zn 2p shell and out of the cell, while the valence electrons relax, without spin, and the atoms and the other core electrons are held. That cost less the 1s level's depth is set against its mean over eight O, or two atoms of that metal, drawn at random from the perfect cell, and the difference is added to the initial-state shift. A defect's cell is aligned with the perfect one on the levels of the half of the atoms that lie furthest from the defect. The atoms described are any hydroxyl's O, the nearest metal to any H on metal and, where electrons are trapped, the nearby metal or pair of metals whose spheres gain most s electrons in r²SCAN. Beside an H, those must also match the metals that hold the electrons in our DFT code. If that leaves no O or no metal, the most changed one is added, which is that within 4 Å whose 1s level the defect moves most, up or down. In, Ga and Zn count as bonded to O within 2.65, 2.35 and 2.5 Å, and to H within 2.45, 2.2 and 2.25, and H to O within 1.3.", "film's_making": "The film is modelled by 8 cubic, periodic and stoichiometric cells of 168 atoms, with no surface and no hydrogen of their own. A learned potential cooled each from a melt, at 270 K/ps from 1,900 to 700 K, at no pressure. r²SCAN relaxed the cells to zero pressure, though a cube keeps a shear stress of about 1 GPa, and aged them: it put a vacancy (neutral, and +2) or a proton at each O, or a hydride beside each metal atom, relaxed, undid that and relaxed again, and kept any form that was over 0.04 eV lower with no O–O or metal–metal bond. A wider search can still find lower ones. A sputtered or ALD film isn't made so, and its structure may differ.", "known_errors": "An initial-state shift can have the wrong sign beside a defect: in our first 450 or so defects, r²SCAN's hole added 0.4 to 1.0 eV at a hydroxyl, and took 0.3 to 1.0 eV from a metal with trapped electrons, 0.2 ± 0.1 from a hydride's metal and 0.1 ± 0.2 from an O beside a vacancy. Beside a charged defect that was alone, with no free carriers, the shifts would be roughly 0.2 eV higher for each positive charge and lower for each negative one, which can be 100% of them, and that isn't added. The few drawn atoms leave the zero of the shifts with a hole unsure by about 0.04 eV, or 8% of a shift of 0.5 eV. In five defects' cells, a cutoff of 600 eV or four k-points moved r²SCAN's shifts by at most 0.01 eV, or 2% of their mean size. Between gases, such shifts were within about 5% of those of PySCF with all electrons, though each metal had only two or three gases. No larger cell was tried, and no second code has repeated a film.", "lab_check": "Against hydroxyls' measured O 1s shifts in eight crystalline hydroxides and oxyhydroxides, r²SCAN's were 14% (0.16 eV) off on average, mostly too small, which passes our bar of 25%. LAK's and HSE06's were 12% off. In amorphous InGaZnO₄, ZnGa₂O₄ and ZnAl₂O₄, seven separations of O 1s from a metal's line, less the same in that metal's own oxide, were 92% (0.23 eV) off in r²SCAN, which misses that bar, though the sources themselves scatter by 0.1 to 0.3 eV. The shifts of metal–metal bonds in GaSe and InSe had the right sign and were 33% too small, but are too few for a test. No shift at a vacancy or a hydride was checked.", "series": "XPS shifts: added H atoms in amorphous InGaZnO₄ (cooled at 270 K/ps)", "cell": {"name": "cell 1, site 146", "atoms_with_no_defect": "In24 Ga24 Zn24 O96", "side_Å": 13.06, "film's_density_g/cm³": 5.75}, "charge": "+1", "hydrogen_is": "a hydroxyl", "atoms_within_4_Å_of_the_defect_or_described_below,_by_their_numbers_in_this_cell,_xyz_in_Å": "H 168: 0.00 0.00 0.00; O 157: 0.18 0.87 -0.41; O 155: -0.60 -1.88 0.75; Zn 62: 2.18 0.96 0.01; Ga 38: -1.14 0.85 -1.91; O 146: 2.24 -1.10 -0.09; Zn 63: -1.16 2.24 0.44; O 92: -1.01 -0.87 -2.30; O 73: -1.44 1.31 2.08; Zn 54: 1.05 -2.71 -0.13; O 148: 2.06 0.93 2.03; O 125: -2.47 1.64 -0.98; Zn 59: -2.76 -0.16 1.52; Zn 53: 0.32 1.02 2.97; In 0: -1.81 -2.54 -0.90; In 4: 2.18 -1.24 2.09; O 143: -3.21 -1.14 -0.13; O 151: 0.37 -1.03 3.25; Ga 43: -1.03 -2.09 2.55; O 153: -0.45 2.05 -3.07; O 111: 0.18 -3.61 -1.55", "atoms": [{"line": "O 1s of atom 157", "is": "a hydroxyl's O", "neighbours_(and_how_many_O_each_metal_has)": "Ga at 2.00 Å (4 O), Zn at 2.04 Å (4 O), Zn at 2.10 Å (4 O); H at 0.983 Å", "from_the_defect_Å": 0.98, "in_the_perfect_film": "Ga at 1.85 Å (4 O), Zn at 1.91 Å (4 O), Zn at 1.97 Å (4 O)", "moved_from_there_Å": 0.53, "initial-state_shift_in_r²SCAN_eV": 1.28, "of_which_the_change_from_the_perfect_film_eV": 1.82, "shift_with_the_hole_eV": {"r²SCAN": 2.02, "LAK": 2.12, "HSE06": 2.03}}, {"line": "Zn 2p of atom 63", "is": "the most changed metal within 4 Å", "neighbours": "O at 1.89, 1.90, 2.02 and 2.10 Å; nearest metal Ga at 2.73 Å", "from_the_defect_Å": 2.56, "in_the_perfect_film": "O at 1.93, 1.93, 1.97 and 2.07 Å; nearest metal Ga at 2.60 Å", "moved_from_there_Å": 0.24, "initial-state_shift_in_r²SCAN_eV": 0.23, "of_which_the_change_from_the_perfect_film_eV": 0.5, "shift_with_the_hole_eV": {"r²SCAN": 0.24, "LAK": 0.21, "HSE06": 0.24}}], "other_atoms_within_4_Å": {"columns": "the atom (and its neighbours), its distance from the defect in Å, its initial-state shift in r²SCAN, and the change in that from the perfect film, in eV", "rows": ["O 155 (InGaZn) 2.11 -0.24 0.16", "Zn 62 (4 O) 2.38 0.23 0.36", "Ga 38 (4 O) 2.38 0.15 0.40", "O 146 (InGaZn2) 2.49 0.08 0.03", "O 92 (InGa2, was Ga2Zn) 2.66 0.08 -0.35", "O 73 (InZn3) 2.85 0.49 0.09", "Zn 54 (4 O) 2.91 0.00 0.06", "O 148 (InZn3) 3.04 0.11 0.03", "O 125 (InGaZn) 3.12 0.01 0.45", "Zn 59 (4 O) 3.15 -0.17 0.12", "Zn 53 (4 O) 3.15 -0.10 0.04", "In 0 (6 O, was 5 O) 3.25 -0.38 -0.14", "In 4 (5 O) 3.26 0.19 0.04", "O 143 (InGaZn) 3.41 -0.18 0.07", "O 151 (InGaZn2) 3.43 0.21 0.05", "Ga 43 (4 O) 3.45 -0.12 0.08", "O 153 (InGaZn2, was InGaZn) 3.72 0.47 0.80", "O 111 (In2Zn2) 3.94 -0.16 -0.14"]}, "initial-state_shifts_in_r²SCAN_of_the_cell's_95_O_other_than_a_hydroxyl's": {"mean_change_from_the_perfect_film_of_the_10_within_4_Å_eV": 0.12, "greatest_eV": {"here": 0.8, "at_the_same_sites_in_the_perfect_film": 0.83}, "number_over_+0.8_eV": {"here": 1, "at_the_same_sites_in_the_perfect_film": 1}}, "rough_addition_to_the_shifts_beside_the_defect_if_it_were_alone,_with_no_background_or_free_carriers,_as_a_point_charge_in_the_film's_calculated_static_permittivity_eV": 0.21, "mean_seconds_for_one_hole_on_16_vCPUs,_with_the_last_two_starting_from_r²SCAN's_orbitals": {"the start in PBEsol": 241, "r²SCAN": 439, "LAK": 450, "HSE06": 2614}, "run_times": ["r²SCAN ground state, with core levels and field gradients, in VASP, 2 runs (168 to 169 atoms): 793 to 885 s each on 16 vCPUs (AMD EPYC).", "single points with a core hole in r²SCAN, then LAK, then HSE06, in VASP, 2 runs (169 atoms): 3,653 to 3,837 s each on 16 vCPUs (AMD EPYC).", "LAK ground state, with core levels and field gradients, in VASP (169 atoms): 670 s on 16 vCPUs (AMD EPYC).", "HSE06 ground state, with core levels and field gradients, in VASP (169 atoms): 2,264 s on 16 vCPUs (Intel Xeon)."]}